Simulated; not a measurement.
{"formula": "LiInCr4O8", "space_group": "F-43m", "property": "relaxed structure and formation energy", "method": {"name": "r²SCAN+U (U = 1 eV on Cr)", "program": "dft", "known_error": "On oxides and halides with a U in our tests, it missed measured formation enthalpies by 0.03 eV per atom and volumes by 1% on average. Its competing phases and elements may have used any of our builds. Put on one zero, their energies agreed within 0.13 meV per atom in nine of ten, but about one magnetic run in fifty ended in another state."}, "notes": ["A learned potential took the relaxation's first steps, and DFT finished it. No distortion of lower symmetry was looked for, except any that an order of spins or orbitals brings, so the crystal may be unstable against one.", "The hull is built from a list of measured and predicted phases of these elements, in the same method. Most of those were relaxed by a learned potential and then loosely by DFT, which in a few left the potential's cell as it was.", "The energies of the metals with a U, and of O₂, F₂ and Cl₂, each have a shift that is fitted to measured formation enthalpies.", "A label such as O1 counts that element's sites, in the structure's order.", "The formation energy is relative to bcc Li, tetragonal In, Cr's fitted energy and O₂'s fitted energy.", "Our list of phases has no other structure of this formula, so none was compared.", "Its gap is called direct or indirect in the zone of the magnetic cell, which is twice as large as the crystal's primitive cell and folds its bands.", "In our tests on oxides, the gap in r²SCAN with a U missed measured ones by 0.5 eV on average, and was about as often too wide as too narrow.", "r²SCAN+U can choose the wrong magnetic order, or give one to a crystal that really has none."], "caution": "Some of these results are doubtful; see the notes after them.", "structure": {"cell": {"a": 8.432}, "sites": [["Li", "4a", 0, 0, 0], ["In", "4c", 0.25, 0.25, 0.25], ["Cr", "16e", 0.6285, 0.6285, 0.6285], ["O", "16e", 0.3896, 0.3896, 0.3896], ["O", "16e", 0.8623, 0.8623, 0.8623]], "relaxed_in": "r²SCAN+U (U = 1 eV on Cr)", "before_relaxation": {"source": "a calculated one, made by putting other elements into a structure from the Materials Project or the Crystallography Open Database and relaxing it with the learned potential PET-OMat", "space_group": "F-43m", "cell": {"a": 8.579}, "sites": [["Li", "4a", 0, 0, 0], ["In", "4c", 0.25, 0.25, 0.25], ["Cr", "16e", 0.6282, 0.6282, 0.6282], ["O", "16e", 0.3894, 0.3894, 0.3894], ["O", "16e", 0.8617, 0.8617, 0.8617]]}}, "values": {"formation_energy_eV_per_atom": -2.31, "energy_above_hull_meV_per_atom": 0, "band_gap_eV": 2.68, "gap_is_direct": true, "least_direct_gap_eV": 2.68, "density_g_per_cm3": 5.07, "volume_Å3_per_atom": 10.7, "magnetic_order": "antiferromagnetic", "kind_of_order_is_decided_in_this_method": true, "net_moment_μB_per_formula_unit": 0.0, "dimensions_of_bonding": 3, "is_polar": false, "nearest_neighbours_Å": {"Cr–O": 1.97, "Li–O": 2.01, "In–O": 2.04}, "neighbours": {"Li": "4 O at 2.01 Å [LiO₄ tetrahedron]", "In": "4 O at 2.04 Å [InO₄ tetrahedron]", "Cr": "6 O (3 at 1.97 and 3 at 2.03 Å) [CrO₆ octahedron, angles 81 to 97°]", "O1": "3 Cr at 2.03 Å and 1 In at 2.04 Å", "O2": "3 Cr at 1.97 Å and 1 Li at 2.01 Å"}, "shortest_distances_of_other_pairs_Å": {"Cr–Cr": 2.9, "Li–Cr": 3.49, "In–Cr": 3.5, "Li–In": 3.65}, "lowest_mixture_of_other_formulas": [{"formula": "Cr2O3", "space_group": "R-3c", "share_of_atoms": 0.536, "formation_energy_eV_per_atom": -2.375, "structure_is_from": "the Materials Project"}, {"formula": "LiCrO2", "space_group": "R-3m", "share_of_atoms": 0.286, "formation_energy_eV_per_atom": -2.41, "structure_is_from": "the Materials Project"}, {"formula": "In2O3", "space_group": "Ia-3", "share_of_atoms": 0.179, "formation_energy_eV_per_atom": -1.94, "structure_is_from": "the Materials Project"}], "energy_above_that_mixture_meV_per_atom": -2}, "notes_on_the_results": {"notes": ["Through its 4 O, Li shares corners with 12 Cr. Through its 4 O, In shares corners with 12 Cr. Through its 6 O, Cr shares edges with 6 Cr, and corners with 3 Li and 3 In.", "In its magnetic order, a distortion strains the crystal by up to 0.5% and shifts atoms by up to 0.02 Å, which is averaged out in the structure that is given.", "Occupations of the d shells' natural orbitals, out of 1 for each spin, with U = 1 eV on Cr: Cr, majority 0.98 × 3, 0.31, 0.30 and minority 0.24 × 2, 0.09 × 3."]}, "run_times": {"relaxation_and_ground_state": ["r²SCAN+U single point, 14 runs: from 5 s (14 atoms, 4×4×4 k-mesh, light settings) to 1.8 min (28 atoms, 216 k-points, spin-polarised) on 4 vCPUs, summing to 6.3 min.", "r²SCAN+U relaxation, 2 runs (14 atoms, 4×4×4 k-mesh, spin-polarised, 6 steps): 17 to 18 s each on 4 vCPUs.", "r²SCAN+U relaxation, 2 runs (28 atoms, 36 k-points, spin-polarised, 5 steps): 10 to 23 s each on 16 vCPUs (AMD EPYC).", "r²SCAN+U single point with band energies (28 atoms, 216 k-points, bands at 58 k-points, spin-polarised): 4 s on one H100 GPU.", "r²SCAN+U single point with band energies (28 atoms, 216 k-points, bands at 4 k-points, spin-polarised): 55 s on 4 vCPUs (AMD EPYC 9R45).", "Together these used 40 vCPU-minutes and 4 s of an H100."]}}